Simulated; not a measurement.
{"formula": "Na5OsO6", "space_group": "C2/m", "property": "lattice thermal conductivity", "of": {"temperature_K": 300}, "method": {"name": "the phonons' Boltzmann equation with three-phonon, four-phonon and isotope scattering but none by spins, and wave-like tunnelling between branches, on forces from r²SCAN", "program": "The DFT code, phono3py 4.13 and FourPhonon 1.3, with our own scripts for the force constants", "known_error": "In our test of r²SCAN near 300 K on 44 crystals that are bonded in three dimensions, it lay typically 13% above single crystals' measured values and 50% above polycrystals', and one in ten was off by a factor of 2. None of those was a metal or a magnet, or held hydrogen."}, "notes": ["The crystal is taken as perfectly ordered, and any mixing of its elements on one kind of site, as in a solid solution, would usually lower the conductivity, and greatly if their masses differ widely.", "The conductivity is a mean over directions, for the perfect lattice as it is at 0 K, whether or not that survives to this temperature.", "The force constants were fitted to the forces in 58 randomly displaced supercells, without the long-range forces of Born charges, for which the crystal's gap in r²SCAN is too narrow.", "The forces are those of the antiferromagnetic state that was calculated, at 0 K. Heat that the spins carry is left out, and so is their scattering of phonons. That scattering would lower the lattice's part, above all where the spins are disordered. In our test at 300 K, MnF₂, MnO and MnTe, and NiO and Fe₂O₃ with a U, came out at 0.7 to 1.4 times their measured conductivities, but Cr₂O₃ at 3.4 times.", "The strongest bonds set the cubic forces' share, which says little of a loosely held atom.", "The carriers' medians are weighted by the heat that each mode carries, and that of the free path needn't be the product of the other two. These medians follow whichever modes still carry the heat, so more scattering can raise them.", "Branches are counted from the lowest at each wavevector.", "The phonons' mesh has 810 wavevectors, and a listed mode's share of the heat is that of all its equivalent wavevectors together. The modes nearest Γ also stand for the longer waves that the mesh misses, so their shares, and those of the lowest frequencies, depend on the mesh. The four-phonon rates are sampled at random, so the lifetime and share of a mode that is scattered mostly that way can be far off.", "Tunnelling between branches is in the conductivity, and is left out of the shares of the heat and of the medians.", "An element's sites are numbered in the order in which the structure lists them.", "The heat capacity and the diffusivity too are the vibrations' alone.", "Wavevectors q are in the reciprocal axes of the conventional cell.", "The values leave out spin–orbit coupling.", "The remaining notes are on the crystal's structure and ground state.", "The magnetic orders were compared without spin–orbit coupling, which is strong on Os, and can change which is lowest.", "r²SCAN can choose the wrong magnetic order, or give one to a crystal that really has none."], "caution": "Some of these results are doubtful; see the notes after them.", "values": {"conductivity_W_per_m_K": 2.6, "conductivity_by_axis_W_per_m_K": {"a": 2.6, "b": 2.7, "c": 2.6}, "principal_conductivities_W_per_m_K": [2.5, 2.7, 2.8], "isotopically_pure_conductivity_W_per_m_K": 2.7, "conductivity_in_100_nm_grains_W_per_m_K": 2.2, "frequency_below_which_heat_is_carried_in_100_nm_grains_cm-1": {"50%": 89, "90%": 523}, "percent_of_heat_by_the_lowest_three_branches_in_100_nm_grains": 57, "lattice_thermal_diffusivity_mm2_per_s": 0.93, "isochoric_heat_capacity_MJ_per_m3_K": 2.84, "heat_carriers": {"median_free_path_nm": 9.1, "median_speed_km_per_s": 2.6, "median_lifetime_ps": 3.8, "percent_of_heat_capacity_that_carries_half_the_heat": 1.5}, "frequency_below_which_heat_is_carried_cm-1": {"50%": 78, "90%": 435}, "percent_of_heat_by_frequency_cm-1": {"0 to 100": 65, "100 to 200": 14, "200 to 300": 9, "300 to 400": 2, "400 to 500": 1, "500 to 600": 7, "over 600": 2}, "percent_of_heat_by_branch": {"1": 15, "2": 35, "3": 14, "4": 7, "5": 2, "6": 1, "7 to 36": 27}, "modes_that_carry_the_most_heat": [{"branch": 2, "at": "q = (0, 1/5, 1/9)", "equivalent_wavevectors": 4, "frequency_cm-1": 34, "speed_km_per_s": 3.3, "lifetime_ps": 39, "percent_of_heat": 4.1}, {"branch": 2, "at": "q = (0, 1/5, 0)", "equivalent_wavevectors": 2, "frequency_cm-1": 22, "speed_km_per_s": 3.1, "lifetime_ps": 50, "percent_of_heat": 2.8}, {"branch": 1, "at": "q = (1/9, 0, −1/9)", "equivalent_wavevectors": 2, "frequency_cm-1": 22, "speed_km_per_s": 3.1, "lifetime_ps": 44, "percent_of_heat": 2.5}, {"branch": 2, "at": "q = (1/9, 0, −1/9)", "equivalent_wavevectors": 2, "frequency_cm-1": 24, "speed_km_per_s": 3.0, "lifetime_ps": 39, "percent_of_heat": 2.0}, {"branch": 3, "at": "q = (0, 1/5, 0)", "equivalent_wavevectors": 2, "frequency_cm-1": 36, "speed_km_per_s": 5.1, "lifetime_ps": 11, "percent_of_heat": 1.6}, {"branch": 3, "at": "q = (0, 0, 1/9)", "equivalent_wavevectors": 2, "frequency_cm-1": 37, "speed_km_per_s": 5.1, "lifetime_ps": 8.8, "percent_of_heat": 1.2}, {"branch": 2, "at": "q = (1/9, 0, 0)", "equivalent_wavevectors": 2, "frequency_cm-1": 23, "speed_km_per_s": 3.3, "lifetime_ps": 20, "percent_of_heat": 1.2}, {"branch": 2, "at": "q = (1/9, 1/5, −1/9)", "equivalent_wavevectors": 4, "frequency_cm-1": 33, "speed_km_per_s": 3.0, "lifetime_ps": 13, "percent_of_heat": 1.2}], "heat_capacity_weighted_anharmonic_linewidth_percent_of_frequency": 4.0, "that_linewidth_without_four_phonon_scattering_percent": 2.1, "cubic_forces_at_classical_thermal_displacements_percent_of_harmonic": 20, "four_phonon_percent_of_heat_carrying_phonons_scattering": 19, "tunnelling_percent_of_conductivity": 11}, "structure": {"cell": {"a": 5.637, "b": 9.681, "c": 5.546, "beta": 110.55}, "sites": [["Na", "2a", 0, 0, 0], ["Na", "4g", 0, 0.3234, 0], ["Na", "4h", 0, 0.1676, 0.5], ["Os", "2d", 0, 0.5, 0.5], ["O", "4i", 0.2998, 0, 0.7033], ["O", "8j", 0.2116, 0.3595, 0.717]], "relaxed_in": "r²SCAN", "starting_structure": "a calculated one from the Materials Project"}, "ground_state": {"method": "r²SCAN", "program": "dft", "energy_above_hull_meV_per_atom": 0, "magnetic_order": "antiferromagnetic"}, "notes_on_the_results": {"notes": ["The direction of the lowest principal value lies 31° from c.", "The conductivity would be 51% higher without four-phonon scattering, and unchanged in the relaxation-time approximation. The rise without four-phonon scattering is more than those collisions' share suggests, partly since it rests on modes with little other scattering, which are sampled coarsely.", "Our own correction for the longest sound waves, which phono3py's mesh samples poorly, gives 9% of the conductivity.", "The grains' walls are taken to scatter every phonon. The conductivity in grains includes 0.30 W/(m K) of tunnelling, which was calculated again with the walls' scattering added to the modes' widths.", "Tunnelling isn't calculated again for the mean values without four-phonon scattering and with one isotope of each element, but is held at 0.29 W/(m K).", "By the fitted force constants, the lowest optical mode at Γ is 73 cm⁻¹, with 90% of its kinetic energy on Na (84% on Na1); and the lowest mode of the waves that double the cell, at q = (1/2, 1/2, 1/2), is 61 cm⁻¹, with 79% of its kinetic energy on Na (73% on Na1) and 14% on Os. A mode can be low because its atoms are heavy, so these shares needn't show which atom is held most loosely.", "A separate calculation of its harmonic spectrum, by frozen waves, found no imaginary mode at its own wavevectors.", "The remaining notes are on the crystal's structure and ground state.", "Without a U, the gap in r²SCAN of a compound with moments on an open d shell can be several times too narrow."]}, "run_times": {"this_property": ["Drawing of randomly displaced supercells: 2 s on 4 vCPUs (Intel Xeon).", "r²SCAN single point, 62 runs (spin-polarised): from 60 s (72 atoms, 3×3×3 k-mesh) to 7.3 min (120 atoms, 36 k-points) on 16 vCPUs (AMD EPYC), summing to 3.1 h.", "phono3py and FourPhonon, phonon Boltzmann transport with three-phonon scattering and randomly sampled four-phonon processes, after a fit of force constants to given forces (12 atoms, 810 three-phonon q-points): 7.2 min on 16 vCPUs (AMD EPYC).", "Together these used 51 vCPU-hours."]}}